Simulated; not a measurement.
{"formula": "BeCdSn2As4", "space_group": "I-42m", "property": "orbital make-up of the electronic states", "method": {"name": "r²SCAN+rVV10, with Löwdin's projections of the states", "program": "our DFT code", "known_error": "In our tests on 61 crystals, our DFT code and VASP agreed within 0.05 eV on a centre and 1 point on a share nine times in ten, but another choice of orbitals often changes a share by 10 to 60% of itself, and typically moves a centre by 0.1 eV, or by 0.3 for an early metal's d and 0.7 for a metal's p."}, "notes": ["Our DFT code projects the states on free atoms' orbitals, made orthogonal by Löwdin's method, and our own script averages over energy, so counts and shares are approximate.", "A shell's centre is the mean energy of the middle 80% of its filled states, over all its element's atoms, and its marks are the means around their 10% and 90% points. Its count includes its share of the bonds, so a formally empty shell has one too.", "In our tests against measurement (in arXiv:1505.05245 and arXiv:2007.11150), r²SCAN put the d states of Zn and Cd 1.6 to 3.2 eV too high.", "Energies are from the valence-band top, and states are counted down to −17 eV. A shell may have gaps between its marks, so its centre is a mean and needn't be a level. Weight in a distant band can pull a mark far out, and the centre too.", "The shares of the highest filled and the lowest empty state are means over any states that are degenerate with them. Those within 0.3 eV can differ, since a flatter band nearby can outweigh that state.", "The rest of the states lies in shells that aren't named, such as most elements' outer s, or in no orbital, as between the atoms. Most metals' empty p shells aren't projected on, so their neighbours' counts and shares take in part of that weight.", "These states are calculated without spin–orbit coupling, which would split Sn 5p.", "The remaining notes are on the crystal's structure and ground state.", "The ground state's two gaps alone don't show whether spin–orbit coupling has inverted the bands.", "With spin–orbit coupling a gap in r²SCAN+rVV10 is usually too narrow, unless the bands are inverted, so it needn't be nearer the real one than the gap without."], "caution": "The crystal's structure or ground state is in some doubt; see the notes after the results.", "values": {"filled_shells": {"Cd 4d": {"electrons_per_atom": 10.0, "centre_eV": -8.45, "lower_mark_eV": -8.7, "upper_mark_eV": -8.2}, "Sn 5s": {"electrons_per_atom": 1.3, "centre_eV": -7.89, "lower_mark_eV": -12.1, "upper_mark_eV": -5.1}, "Sn 5p": {"electrons_per_atom": 2.2, "centre_eV": null, "lower_mark_eV": null, "upper_mark_eV": -1.7}, "As 4s": {"electrons_per_atom": 1.5, "centre_eV": -10.9, "lower_mark_eV": -12.2, "upper_mark_eV": -5.8}, "As 4p": {"electrons_per_atom": 3.8, "centre_eV": -2.75, "lower_mark_eV": -6.2, "upper_mark_eV": -0.8}}, "shares_within_0.3_eV_of_the_valence_band_top_percent": {"As 4p": 85, "Sn 5p": 7, "Cd 4d": 2, "As 4s": 1, "the rest": 6}, "shares_within_0.3_eV_of_the_conduction_band_bottom_percent": {"As 4p": 34, "Sn 5s": 31, "As 4s": 16, "Sn 5p": 8, "the rest": 12}, "shares_of_the_highest_filled_state_percent": {"As 4p": 90, "Sn 5p": 3, "Cd 4d": 1, "the rest": 6}, "shares_of_the_lowest_empty_state_percent": {"Sn 5s": 34, "As 4p": 29, "As 4s": 17, "Sn 5p": 6, "the rest": 13}}, "structure": {"cell": {"a": 5.879, "c": 11.437}, "sites": [["Be", "2a", 0, 0, 0], ["Cd", "2b", 0, 0, 0.5], ["Sn", "4d", 0, 0.5, 0.25], ["As", "8i", 0.2242, 0.2242, 0.1113]], "relaxed_in": "r²SCAN+rVV10", "starting_structure": "a calculated one from the Alexandria database"}, "ground_state": {"method": "r²SCAN+rVV10", "program": "our DFT code", "energy_above_hull_meV_per_atom": 10, "magnetic_order": "none"}, "notes_on_the_results": {"notes": ["Part of Sn 5p lies far down, among the s bands, which pull its lower mark down to −11.2 eV, and can pull its centre too, which comes out at −4.16 eV, so neither is given as a value.", "The remaining notes are on the crystal's structure and ground state.", "In r²SCAN+rVV10, a gap as narrow as this crystal's is often half the real one, or less."]}, "run_times": {"this_property": ["Our DFT code, r²SCAN+rVV10 single point with density of states (8 atoms, 6×6×6 k-mesh, 11×11×11 k-mesh for the density of states): 18 s on 16 vCPUs (AMD EPYC)."]}}